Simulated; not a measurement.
{"formula": "Al4SiO8", "space_group": "C2/m", "property": "point defect", "of": {"defect": "O vacancy", "site": ["O", "4i", 0.3558, 0, 0.5391]}, "method": {"name": "r²SCAN supercell at one k-point, searched from several starting structures in PBEsol, corrected for its size, and set against HSE06's band edges", "program": "VASP 6.6.1, with our DFT code for the band edges and the permittivity, and pydefect 0.10.1 for the correction", "known_error": "Seven anion vacancies' levels were 0.6 eV from measured ones on average; formation energies were 0.5 eV off for Schottky and Frenkel pairs, nearly all in halides, and a like calculation of neutral oxygen vacancies was 0.8 eV off."}, "notes": ["The remaining notes are on the crystal's structure and ground state.", "The gap in r²SCAN is typically 20 to 30% too narrow, by our tests."], "caution": "Some of these results are doubtful; see the notes after them.", "structure": {"cell": {"a": 11.779, "b": 2.854, "c": 9.036, "beta": 125.56}, "sites": [["Al", "4i", 0.2415, 0, 0.6399], ["Al", "4i", 0.4611, 0, 0.2804], ["Si", "2a", 0, 0, 0], ["O", "4i", 0.1116, 0, 0.6974], ["O", "4i", 0.1577, 0, 0.2116], ["O", "4i", 0.3558, 0, 0.5391], ["O", "4i", 0.4427, 0, 0.0728]], "relaxed_in": "r²SCAN", "starting_structure": "a calculated one from the Open Quantum Materials Database"}, "values": {"host_band_gap_eV": 6.63, "stable_charges": [2, 0], "further_charges_may_be_stable": true, "transition_levels": [{"charges": "+2/0", "above_valence_band_eV": 3.63, "below_conduction_band_eV": 3.0}], "formation_energy_with_fermi_level_at_valence_band_top_eV": {"+2": -4.5, "+1": -0.59, "0": 2.76}, "formation_energy_with_fermi_level_in_mid_gap_eV": 2.13, "growth_for_these_energies": {"favours_the_defect": "most", "chemical_potentials_from_elements_at_0_K_eV": {"O": -4.56}, "in_equilibrium_with": ["the phases into which the crystal would decompose, in its place", "elemental Si", "solid Al₂O₃ from the Materials Project", "solid Al₂SiO₅ from the Materials Project"]}, "opposite_growth": {"chemical_potentials_from_elements_at_0_K_eV": {"O": -1.1}, "in_equilibrium_with": ["the phases into which the crystal would decompose, in its place", "O₂ gas at 1000 K and 1 bar"], "adds_to_formation_energy_eV": 3.46}, "capture_of_a_carrier": {"charge_before": 0, "captures": "hole", "zero_phonon_line_eV": 3.35, "relaxation_energy_eV": 1.63, "mean_phonon_energy_meV": 69, "huang_rhys_factor": null, "classical_barrier_to_nonradiative_capture_eV": 0.45, "emission_peak_if_radiative_eV": 1.71, "emission_width_at_300_K_eV": 0.85}}, "ground_state": {"method": "r²SCAN", "program": "our DFT code", "energy_above_hull_meV_per_atom": 61, "magnetic_order": "none"}, "notes_on_the_results": {"notes": ["Charges from +2 to 0 were calculated, in a supercell of 104 atoms whose images lie 10.7 Å apart. There, at one mean-value k-point, away from Γ, VASP relaxed ten defect structures with PBEsol, and then, with r²SCAN, the best at each charge that the defect held. A relaxation stops, often at its first step in the second functional, once it is predicted to gain under 4 meV more in the first or 8 meV in the second, and that gain is counted. One that runs out of steps may have up to 50 meV left. The size correction (after Kumagai and Oba) uses a static permittivity of 7.1 to 10.0 by axis. Of three sites it is on the one that is lowest at a charge of +2, by 0.26 and 2.36 eV in PBEsol. Its other charges were started only there, and on another site its levels may differ. Of the four sites that O has, only three were calculated.", "Aligned by the mean electrostatic potential, HSE06's valence-band top lies 0.94 eV below r²SCAN's, and its conduction-band bottom 0.15 eV above r²SCAN's, whose gap is 5.54 eV with the supercell's settings. Unless it is said below, a deep level stays put while those edges move, so its depth changes by that edge's shift.", "The level (+2/0) takes more than one electron at once (negative U), and there the charge +1 lies 0.28 eV higher.", "At a charge of +2, one Al atom nearby moves 1.2 Å away from the site, and then has 4 O at 1.74 to 1.98 Å. At a charge of 0, its 4 nearest Al (at first 1.80 to 2.02 Å away) move by up to 0.1 Å outwards and 0.2 Å inwards.", "These energies put the crystal 61 meV per atom above its competing phases of other formulas, so it is taken as level with them, which narrows the chemical potentials' range or fixes them.", "At a charge of 0 the defect can capture a hole from the valence-band top, which frees 3.35 eV. The atoms then move, by 7.9 amu^½ Å in mass-weighted distance, and give 1.63 eV to phonons, so the emission peaks at 1.71 eV. Of that relaxation, 0.49 eV is the correction for the cell's size, mostly for the ions' polarisation beyond it. The motion and its forces are only those within the cell. By the forces that set off that motion, the phonons' mean energy is 69 meV, and so the Huang–Rhys factor is 24. That makes the band 0.79 eV wide at half its height in the cold, and 0.85 eV at 300 K. The two states' parabolas cross 0.45 eV up, which is the classical barrier to capture without light. Any error in HSE06's gap passes into these energies. This capture is at the level (+1/0), 3.35 eV above the valence-band top and 3.28 eV below the conduction-band bottom. That isn't among the levels above, since the state at a charge of +1 misses being stable by 0.28 eV where it comes nearest. In that state, with one unpaired electron and 60% of the atoms' spin on three Al and three O, one Al atom nearby moves 1.2 Å away from the site, and then has 4 O at 1.73 to 2.01 Å. Stiff modes rule the phonons' mean energy, and far softer ones the atoms' motion, so that Huang–Rhys factor can't be trusted. The hole is taken from its band's edge, though by this method it first traps itself in this crystal, by 0.79 eV, which would lower the zero-phonon line by as much. In our tests in GaN, this method's emission peaks were 0.15 to 0.9 eV too low.", "No run was made at a negative charge, since the search stops where PBEsol shows no level of the defect's own for more electrons, so such a state isn't ruled out.", "A separate search, for the crystal's neutral vacancies, which our DFT code relaxed from a learned potential's guesses, found this defect lower, with a formation energy at the valence-band top of 2.05 eV at a charge of 0, though perhaps on another site. So a stable charge or a level may be missing or wrong here.", "O₂ is taken as no richer than at 1000 K and 1 bar, and all else is at 0 K. With the Fermi level less than 2.25 eV above the valence-band top its energy is below zero, so it would form until it had pushed the Fermi level back. No growth is in equilibrium with so unstable a crystal. Its own atoms' chemical potentials are on average 0.06 eV higher than those that are used, and one element's may be many times that, which would shift the formation energies, but not the levels.", "Only the nearest neighbours are listed, so longer bonds may be left out. HSE06 often makes so wide a gap too narrow, by a few tenths of an eV or, in the widest, by over 2 eV, so levels may lie further from one edge or both than is given, and one just inside the true gap may be missed. The edges' error also passes into the formation energies of charged states, and of those with a shallow or localised carrier."]}, "run_times": {"this_property": ["Our DFT code, r²SCAN single point (13 atoms, 80 k-points): 5 s on 4 vCPUs (Intel Xeon 6975P-C).", "Our DFT code, HSE06 single point with band energies (13 atoms, 48 k-points, bands at 1 k-point): 3.9 min on 16 vCPUs (AMD EPYC).", "Our DFT code, r²SCAN single point with band energies (13 atoms, 144 k-points, bands at 4 k-points): 7 s on 4 vCPUs (AMD EPYC).", "Our DFT code, r²SCAN DFPT Γ-point phonons, permittivity and Born charges with their ground state (13 atoms, 80 k-points, further k-points of its own for the field's response): 16 s on 16 vCPUs (AMD EPYC).", "pydefect, finite-size charge corrections, 10 runs: 2 to 3 s each on 4 vCPUs, summing to 24 s.", "Its runs, timed or not, include those on the perfect crystal, and any on an element, but not those behind its hull of competing phases."]}}